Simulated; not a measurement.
{"formula": "Sr2MgGa", "space_group": "P4/mmm", "property": "orbital make-up of the electronic states", "method": {"name": "r²SCAN, with Löwdin's projections of the states", "program": "our DFT code", "known_error": "In our tests on 61 crystals, our DFT code and VASP agreed within 0.05 eV on a centre and 1 point on a share nine times in ten, but another choice of orbitals often changes a share by 10 to 60% of itself, and typically moves a centre by 0.1 eV, or by 0.3 for an early metal's d and 0.7 for a metal's p."}, "notes": ["Our DFT code projects the states on free atoms' orbitals, made orthogonal by Löwdin's method, and our own script averages over energy, so counts and shares are approximate.", "A shell's centre is the mean energy of the middle 80% of its filled states, over all its element's atoms, and its marks are the means around their 10% and 90% points. Its count includes its share of the bonds, so a formally empty shell has one too.", "Energies are from the Fermi level, and states are counted down to −17 eV. A shell may have gaps between its marks, so its centre is a mean and needn't be a level. Weight in a distant band can pull a mark far out, and the centre too.", "Densities of states are of both spins, and are converged to about 5%, except beside narrow peaks and in dips. Those at the Fermi level are averaged over about 0.1 eV, so beside a steep edge they take in its tail.", "The rest of the states lies in shells that aren't named, such as most elements' outer s, or in no orbital, as between the atoms. Most metals' empty p shells aren't projected on, so their neighbours' counts and shares take in part of that weight.", "The empty d shell of Sr is projected on for the shares, and not for the counts.", "The d shell of Sr is wide enough to take in part of the neighbours' states, so its weight at the Fermi level can be too high."], "caution": "The crystal's structure or ground state is in some doubt; see the notes after the results.", "structure": {"cell": {"a": 3.943, "c": 8.42}, "sites": [["Sr", "2g", 0, 0, 0.2781], ["Mg", "1c", 0.5, 0.5, 0], ["Ga", "1d", 0.5, 0.5, 0.5]], "relaxed_in": "r²SCAN", "starting_structure": "a calculated one from the Alexandria database"}, "values": {"filled_shells": {"Ga 4s": {"electrons_per_atom": 1.7, "centre_eV": -5.65, "lower_mark_eV": -6.5, "upper_mark_eV": -3.4}, "Ga 4p": {"electrons_per_atom": 2.9, "centre_eV": -1.06, "lower_mark_eV": -2.5, "upper_mark_eV": -0.3}}, "states_at_the_fermi_level_per_eV_per_atom": 0.66, "mean_states_per_eV_per_atom_in_ranges_from_the_fermi_level": {"−1.5 to 0 eV": 0.68, "−0.3 to 0 eV": 0.65, "0 to 0.3 eV": 0.6, "0 to 1.5 eV": 0.57}, "shares_at_the_fermi_level_percent": {"Sr 4d": 47, "Ga 4p": 30, "Ga 4s": 2, "the rest": 21}, "states_at_the_fermi_level_per_eV_per_atom_of_its_element": {"Sr 4d": 0.62, "Ga 4s": 0.044, "Ga 4p": 0.8}}, "ground_state": {"method": "r²SCAN", "program": "our DFT code", "energy_above_hull_meV_per_atom": 70, "magnetic_order": "none"}, "notes_on_the_results": {"notes": ["Within 1.5 eV of the Fermi level the density of states, per eV and atom and averaged over about 0.1 eV, is highest (0.87) at −0.70 eV. Within 1.5 eV of the Fermi level it is lowest (0.51) at the lower end of that range.", "The remaining notes are on the crystal's structure and ground state.", "Learned potentials relaxed some other structures of this formula and put them higher, and DFT didn't calculate them, so one may still be lower."]}, "run_times": {"this_property": ["Our DFT code, r²SCAN single point with density of states, 2 runs (4 atoms, 405 k-points, 2,312-point k-mesh for the density of states): 21 to 22 s each on 4 vCPUs (AMD EPYC).", "Of these, the runs added for the analysis of the shells (methods run: r²SCAN) used 88 vCPU-seconds.", "Of these, the runs added for the analysis of the Fermi level (methods run: r²SCAN) used 84 vCPU-seconds.", "A calculation may also rest on runs that weren't added for it."]}}